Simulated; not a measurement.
{"formula": "MgSiAsP", "space_group": "I2_12_12_1", "property": "Seebeck coefficient against doping and temperature", "of": {"carriers": "holes"}, "method": {"name": "Boltzmann equation at a constant relaxation time, on r²SCAN's bands with spin–orbit coupling", "program": "The DFT code and BoltzTraP2 26.3.1", "known_error": "In our only tests with gaps over 1 eV in r²SCAN, on three oxides and TiCoSb, whose gaps reach 2.2 eV, it fell short of all 14 measured coefficients, typically by a third."}, "notes": ["BoltzTraP2 interpolated the bands from 289 k-points that symmetry leaves distinct, and misses further points near the edges by about 1 meV.", "Each mass is that of one parabolic band with as many holes and the same conductivity or Seebeck coefficient.", "The values without an axis are for grains of all orientations side by side.", "While one sign of carrier conducts, the coefficient depends on how the relaxation time changes with energy, and not on its length. The second set of values has scattering in proportion to the density of states, which in doped crystals missed measurements by more, nearly always falling short, and sometimes had the wrong sign.", "Doping only moves the Fermi level in the static crystal's bands, which is crude at 10²¹ per cm³. Phonon drag and polarons are left out, and whether the crystal can be so doped or so heated isn't calculated.", "The remaining notes are on the crystal's structure and ground state.", "The gap in r²SCAN is typically 20 to 30% too narrow, by our tests."], "caution": "Some of these results are doubtful; see the notes after them.", "structure": {"cell": {"a": 5.78, "b": 5.853, "c": 10.44}, "sites": [["Mg", "4c", 0, 0.25, 0.1172], ["Si", "4c", 0, 0.25, 0.621], ["As", "4a", 0.2838, 0, 0.25], ["P", "4b", 0.25, 0.5452, 0]], "relaxed_in": "r²SCAN", "starting_structure": "a calculated one, made by putting other elements into a structure from the Materials Project or the Crystallography Open Database and relaxing it with the learned potential PET-OMat"}, "values": {"net_doping_per_cm3": [1e+18, 1e+19, 1e+20, 1e+21], "seebeck_coefficient_microvolt_per_K": {"300 K": [415, 238, 144, 83], "600 K": [627, 433, 265, 131], "900 K": [724, 527, 336, 165]}, "seebeck_coefficient_with_scattering_by_density_of_states_microvolt_per_K": {"300 K": [311, 129, 18, 9], "600 K": [454, 260, 94, 18], "900 K": [557, 361, 175, 45]}, "seebeck_coefficient_by_axis_microvolt_per_K": {"a": {"300 K": [436, 257, 150, 80], "600 K": [638, 444, 270, 133], "900 K": [731, 533, 341, 170]}, "b": {"300 K": [436, 258, 156, 88], "600 K": [647, 452, 278, 132], "900 K": [731, 534, 341, 163]}, "c": {"300 K": [390, 212, 127, 81], "600 K": [601, 408, 249, 129], "900 K": [711, 514, 326, 162]}}, "conductivity_over_relaxation_time_1e18_per_ohm_m_s": {"300 K": [0.057, 0.53, 4.2, 31], "600 K": [0.038, 0.37, 3.4, 26], "900 K": [0.027, 0.27, 2.6, 21]}, "conductivity_over_relaxation_time_by_axis_1e18_per_ohm_m_s": {"a": {"300 K": [0.047, 0.46, 4.2, 30], "600 K": [0.036, 0.36, 3.4, 26], "900 K": [0.027, 0.27, 2.6, 21]}, "b": {"300 K": [0.045, 0.43, 3.9, 34], "600 K": [0.036, 0.36, 3.4, 28], "900 K": [0.027, 0.27, 2.6, 22]}, "c": {"300 K": [0.079, 0.7, 4.5, 29], "600 K": [0.042, 0.41, 3.5, 25], "900 K": [0.027, 0.27, 2.6, 20]}}, "undoped_seebeck_coefficient_microvolt_per_K": {"900 K": -409}, "undoped_seebeck_coefficient_with_scattering_by_density_of_states_microvolt_per_K": {"900 K": -767}, "undoped_seebeck_coefficient_by_axis_microvolt_per_K": {"a": {"900 K": -396}, "b": {"900 K": -404}, "c": {"900 K": -426}}, "undoped_conductivity_over_relaxation_time_1e18_per_ohm_m_s": {"900 K": 0.00038}, "undoped_conductivity_over_relaxation_time_by_axis_1e18_per_ohm_m_s": {"a": {"900 K": 0.00037}, "b": {"900 K": 0.00038}, "c": {"900 K": 0.00039}}, "undoped_carriers_of_each_sign_per_cm3": {"900 K": 3900000000000000.0}, "fermi_level_below_the_valence_band_top_eV": {"300 K": [-0.05, 0.01, 0.11, 0.24], "600 K": [-0.2, -0.08, 0.05, 0.21], "900 K": [-0.4, -0.22, -0.04, 0.16]}, "conductivity_mass_in_electron_masses": {"300 K": [0.5, 0.53, 0.67, 0.9], "600 K": [0.74, 0.75, 0.82, 1.1], "900 K": [1.0, 1.0, 1.1, 1.3]}, "seebeck_mass_in_electron_masses": {"300 K": [0.54, 0.61, 1.2, 2.9], "600 K": [1.4, 1.5, 1.8, 2.5], "900 K": [2.0, 2.0, 2.1, 2.3]}, "highest_power_factor_over_relaxation_time_1e10_W_per_m_K2_s": {"300 K": 22, "600 K": 46, "900 K": 58}, "doping_at_that_power_factor_per_cm3": {"300 K": 9e+20, "600 K": 8e+20, "900 K": 9e+20}, "seebeck_coefficient_at_that_power_factor_microvolt_per_K": {"300 K": 88, "600 K": 143, "900 K": 170}, "with_a_coefficient_of_at_least_100_microvolt_per_K": {"highest_power_factor_over_relaxation_time_1e10_W_per_m_K2_s": {"300 K": 21}, "doping_at_that_power_factor_per_cm3": {"300 K": 6e+20}, "seebeck_coefficient_at_that_power_factor_microvolt_per_K": {"300 K": 100}}, "gap_of_these_bands_eV": 1.54}, "ground_state": {"method": "r²SCAN", "program": "dft", "energy_above_hull_meV_per_atom": 5, "magnetic_order": "none"}, "notes_on_the_results": {"notes": ["The bands have a gap of 1.54 eV, against a gap of 1.56 eV without spin–orbit coupling.", "Within 0.3 eV of their top, the valence bands have maxima at Γ (one valley), at a point near k = (0, 0.61, 0) (2 valleys, in one spin–orbit branch, 0.17 eV lower), at a point near k = (0, 0.61, 0) (2 valleys, in one spin–orbit branch, 0.19 eV lower) and at Γ (one valley, 0.22 eV lower). Here k is in the reciprocal axes of the conventional cell. Valleys with a barrier of under 15 meV between them count as one. Where the coupling parts the spins, a valley that is named for a point may lie beside it.", "The undoped values hang on the gap, and the coefficient above all on the assumption that electrons and holes have the same relaxation time. At 900 K they hold only for a perfect crystal, since a real one's defects can outnumber so few carriers. At 900 K the coefficient can be tens of μV/K off, since the sums count no state over 18 kT from the Fermi level. At 300 and 600 K the gap is too wide for the sums to give them.", "The highest power factor is sought among the dopings of 10¹⁷ to 10²¹ per cm³ that give the coefficient the carriers' own sign, and leave the Fermi level within 0.5 eV of the gap. At 300 K its coefficient is under 100 μV/K in size, so the carriers' own conduction of heat would leave a poor thermoelectric."]}, "run_times": {"this_property": ["r²SCAN+SOC single point with band energies, 3 runs (8 atoms, 72 k-points): from 11 s (bands at 48 k-points) to 25 s (bands at 134 k-points) on 16 vCPUs (AMD EPYC), summing to 58 s.", "BoltzTraP2, band interpolation and Boltzmann transport (8 atoms, 16 bands, 289 irreducible k-points): 7 s on 4 vCPUs (Intel Xeon).", "BoltzTraP2, band interpolation and search for valleys (8 atoms, 16 bands, 289 irreducible k-points): 3 s on 4 vCPUs (Intel Xeon).", "Together these used 16 vCPU-minutes."]}}